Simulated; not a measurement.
{"formula": "MgSc2O4", "space_group": "Fd-3m", "property": "surface energy and band edges", "of": {"face": "(1 0 0)", "termination": "half a plane of Mg, with Sc2O4 at 1.09 Å beneath it as cut"}, "method": {"name": "r²SCAN on a slab, with HSE06 for the band edges that are marked so", "program": "dft", "known_error": "In our tests on ten faces, ionisation energies were on average 0.4 eV off in HSE06 and 0.8 in r²SCAN, and up to 1.1 and 1.7 too low (MgO), and seven faces' affinities 0.3 and 0.4 eV off on average, and up to 0.9 and 1.2; the surface energy is untested."}, "notes": ["The band edges are the crystal's own, and leave out the face's states in the gap.", "The cut leaves half of one plane on each side, and a face that ends in a whole plane can have very different values.", "The cut breaks 10.5 Sc–O (2.11 Å) and 5.2 Mg–O (2.03 Å) bonds per nm², for the two new faces together.", "The slab is bare and stoichiometric. A learned potential (PET-OMat) chose its cut and starting positions, from which r²SCAN relaxed it, with its middle held. A reconstruction may have been missed.", "The remaining notes are on the crystal's structure and ground state.", "The gap in r²SCAN is typically 20 to 30% too narrow, by our tests."], "caution": "Some of these results are doubtful; see the notes after them.", "values": {"surface_energy_J_per_m2": 1.37, "ionisation_energy_eV": 6.17, "electron_affinity_eV": 1.71, "ionisation_energy_hse06_eV": 6.86, "electron_affinity_hse06_eV": 1.13, "gap_at_face_eV": 3.95, "filled_surface_states_above_valence_top_eV": 0.5, "tensile_surface_stress_averaged_over_directions_N_per_m": 0.3, "outer_atoms_move_out_from_slab_middle_A": {"Mg": -1.02}}, "structure": {"origin_choice": 2, "cell": {"a": 8.746}, "sites": [["Mg", "8a", 0.125, 0.125, 0.125], ["Sc", "16d", 0.5, 0.5, 0.5], ["O", "32e", 0.2588, 0.2588, 0.2588]], "relaxed_in": "r²SCAN", "starting_structure": "a calculated one from the Alexandria database", "slab": {"atoms": 140, "thickness_A": 21.9, "surface_cell": {"a": 8.75, "b": 8.75, "gamma": 90.0}}}, "ground_state": {"method": "r²SCAN", "program": "dft", "energy_above_hull_meV_per_atom": 45, "magnetic_order": "none"}, "notes_on_the_results": {"notes": ["Relaxing forms new Mg–O bonds of 2.18 Å in place of severed ones.", "It moves Mg atoms by up to 1.5 Å, so the values are of a face that has rearranged, and may no longer end as it was cut.", "Another cut of this face gives 1.28 J/m², as the mean of its two sides."]}, "run_times": {"this_property": ["The learned potential PET-OMat, first guess at the structure, which DFT may not use (14 atoms): 11 s on 4 vCPUs (AMD EPYC).", "The learned potential PET-OMat, screening and relaxations of candidate slabs, 3 runs (at most 128 atoms): from 97 s (1 face) to 5.8 min (8 faces) on 16 vCPUs, summing to 9.4 min.", "r²SCAN single point, 12 runs: from 14 s (84 atoms, 2 k-points, cell with vacuum) to 5.7 min (140 atoms, 45 k-points, cell with vacuum) on 16 vCPUs (AMD EPYC), summing to 14 min.", "r²SCAN single point, 3 runs: from 8 s (14 atoms, 96 k-points) to 34 s (56 atoms, 4 k-points, cell with vacuum) on 4 vCPUs (AMD EPYC), summing to 58 s.", "r²SCAN single point, 4 runs: from 7 s (28 atoms, 54 k-points) to 1.8 min (84 atoms, 8 k-points, cell with vacuum) on 4 vCPUs, summing to 3.8 min.", "r²SCAN relaxation in a fixed cell (84 atoms, 6 k-points, cell with vacuum, 5 steps): 44 s on 16 vCPUs (AMD EPYC).", "r²SCAN relaxation in a fixed cell (84 atoms, 4 k-points, cell with vacuum, 5 steps): 3.4 min on 4 vCPUs (Intel Xeon Platinum 8259CL).", "r²SCAN relaxation in a fixed cell, 6 runs (cell with vacuum): from 19 s (56 atoms, 6 k-points, 6 steps) to 1.8 min (140 atoms, 6 k-points, 5 steps) on 16 vCPUs (AMD EPYC), summing to 4.9 min.", "r²SCAN single point with band energies, 4 runs (cell with vacuum): from 77 s (112 atoms, 8 k-points, bands at 14 k-points) to 3.3 min (140 atoms, 8 k-points, bands at 17 k-points) on 16 vCPUs (AMD EPYC), summing to 8.8 min.", "r²SCAN single point with band energies, 2 runs (14 atoms, bands at 1 k-point): 5 s (3×3×3 k-mesh) and 6 s (4×4×4 k-mesh) on 4 vCPUs (AMD EPYC).", "HSE06 single point, 5 runs: from 7 s (14 atoms, 3×3×3 k-mesh) to 2.2 min (84 atoms, 4 k-points, cell with vacuum) on 16 vCPUs (AMD EPYC), summing to 5.7 min.", "Together these used 12 vCPU-hours.", "These runs were for 4 cuts of its faces together."]}}